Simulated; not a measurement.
{"formula": "Rb2GeS3", "space_group": "C2/m", "property": "surface energy and band edges", "of": {"face": "(0 0 1)", "termination": "S, with Rb at 0.33 Å beneath it as cut"}, "method": {"name": "r²SCAN+rVV10 on a slab, with HSE06 for the band edges that are marked so", "program": "dft", "known_error": "In our tests on ten faces, ionisation energies were on average 0.4 eV off in HSE06 and 0.8 in r²SCAN, and up to 1.1 and 1.7 too low (MgO), and seven faces' affinities 0.3 and 0.4 eV off on average, and up to 0.9 and 1.2; the surface energy is untested."}, "notes": ["The cut breaks 13.1 Rb–S (3.29 to 3.43 Å) bonds per nm², for the two new faces together.", "The slab is bare and stoichiometric. A learned potential (PET-OMat) chose its cut and starting positions, from which r²SCAN+rVV10 relaxed it, with its middle held. A reconstruction may have been missed.", "The remaining notes are on the crystal's structure and ground state.", "The gap in r²SCAN+rVV10 is typically 20 to 30% too narrow, by our tests."], "caution": "The crystal's structure or ground state is in some doubt; see the notes after the results.", "structure": {"cell": {"a": 13.328, "b": 6.864, "c": 9.581, "beta": 124.89}, "sites": [["Rb", "4i", 0.082, 0, 0.3626], ["Rb", "4i", 0.3059, 0, 0.1844], ["Ge", "4i", 0.3804, 0, 0.8144], ["S", "4g", 0, 0.2552, 0], ["S", "4i", 0.2035, 0, 0.7739], ["S", "4i", 0.3873, 0, 0.5949]], "relaxed_in": "r²SCAN+rVV10", "starting_structure": "a measured one from the Crystallography Open Database", "slab": {"atoms": 36, "thickness_A": 23.6, "surface_cell": {"a": 6.86, "b": 7.5, "gamma": 117.2}}}, "values": {"surface_energy_J_per_m2": 0.29, "ionisation_energy_eV": 5.18, "electron_affinity_eV": 2.55, "ionisation_energy_hse06_eV": 5.63, "electron_affinity_hse06_eV": 2.23, "gap_at_face_eV": 2.63, "tensile_surface_stress_averaged_over_directions_N_per_m": 0.3, "outer_atoms_move_out_from_slab_middle_A": {"S": 0.01}}, "ground_state": {"method": "r²SCAN+rVV10", "program": "dft", "energy_above_hull_meV_per_atom": 0, "magnetic_order": "none"}, "notes_on_the_results": {"notes": ["The remaining notes are on the crystal's structure and ground state.", "Learned potentials relaxed some other structures of this formula and put them higher, and DFT didn't calculate them, so one may still be lower."]}, "run_times": {"this_property": ["The learned potential PET-OMat, first guess at the structure, which DFT may not use (12 atoms): 7 s on 4 vCPUs (Intel Xeon).", "The learned potential PET-OMat, screening and relaxations of candidate slabs, 3 runs (at most 128 atoms): from 40 s (1 face) to 4.5 min (14 faces) on 16 vCPUs, summing to 5.9 min.", "r²SCAN+rVV10 relaxation in a fixed cell, 6 runs (cell with vacuum): from 14 s (24 atoms, 6 k-points, 4 steps) to 31 s (36 atoms, 6 k-points, 5 steps) on 16 vCPUs (AMD EPYC), summing to 2.1 min.", "r²SCAN+rVV10 single point, 5 runs (9 k-points, cell with vacuum): from 11 s (24 atoms) to 17 s (36 atoms) on 16 vCPUs (AMD EPYC), summing to 65 s.", "r²SCAN+rVV10 single point, 7 runs: from 10 s (12 atoms, 36 k-points) to 24 s (24 atoms, 9 k-points, cell with vacuum) on 4 vCPUs (AMD EPYC), summing to 1.9 min.", "r²SCAN+rVV10 single point with band energies, 3 runs (36 atoms, 9 k-points, cell with vacuum): from 22 s (bands at 13 k-points) to 44 s (bands at 20 k-points) on 16 vCPUs (AMD EPYC), summing to 97 s.", "r²SCAN+rVV10 single point with band energies, 2 runs (12 atoms, bands at 1 k-point): 8 s (3×3×3 k-mesh) and 9 s (30 k-points) on 4 vCPUs (AMD EPYC).", "HSE06 single point with band energies (12 atoms, 30 k-points, bands at 2 k-points): 16 s on 16 vCPUs (AMD EPYC).", "HSE06 single point, 3 runs (24 atoms, 4 k-points, cell with vacuum): 21 to 32 s each on 16 vCPUs (AMD EPYC), summing to 83 s.", "Together these used 3.4 vCPU-hours.", "These runs were for 3 cuts of its faces together."]}}